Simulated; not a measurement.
{"material": "amorphous Zn₃₈Sn₃₃In₂₉ oxide", "nominal_atomic_percent": {"In": 11.72, "O": 59.6, "Sn": 13.33, "Zn": 15.35}, "how_its_cells_were_made": "The learned potential PET-MAD-S 1.6 cooled 6 melts of about 102 atoms (starting temperature 3400 to 4000 K) at 74 to 89 K/ps, with its pressure corrected to DFT's, to 45% of their starting temperature, and then to 300 K in a few ps. VASP, in r²SCAN+rVV10 without spin, then relaxed each glass's atoms and volume at 0 K. Springs kept the hot anions from pairing. So fast a quench leaves more disorder than a real glass has, and the composition may really crystallise or unmix.", "cells": 6, "density": {"method": "The volume that VASP's r²SCAN+rVV10 gave after the learned potential's quench.", "known_error": "It was 4% from the measured density (root mean square) in 45 oxide glasses and dense films.", "g_per_cm3": 6.44}, "thermal_conductivity": {"method": "Calculated by the harmonic theory of Allen and Feldman, in r²SCAN+rVV10 without spin, by our plane-wave PAW DFT code. That relaxed each cell's atoms again at its volume, to 0.003 eV/Å, and found its force constants by perturbation theory, at 500 eV and Γ. They were interpolated to 4×4×4 wavevectors, with the long-ranged forces of the Born charges. A mode's diffusivity sums its couplings to the others by the heat flux, and we gave that sum's delta function a Gaussian's standard deviation of 0.95 to 1 meV, which is four spacings of the lower half of the modes. The modes have Bose–Einstein statistics, and the structure is frozen at every temperature. Anharmonicity, the long free paths of sound waves, any electrons' heat and a film's interfaces are left out.", "known_error": "It usually reads low, and it failed its check on films. For about 55 bulk oxide glasses at room temperature, it gave a median 0.8 of the measured value, and 0.65 to 1.1 for eight in ten. About a quarter of those were measured as diffusivities, which we multiplied by our own heat capacities. For 19 oxide and nitride films the median was 0.8 too, but that range was 0.5 to 1.6, and it predicted the changes between one laboratory's films no better than assuming none. In–Zn and In–Ga–Zn oxides read 0.45 to 0.75, and no oxide of Hf or Zr could be checked. Other temperatures are nearly unchecked, and the cold values can be much lower still, as Si₃N₄'s was at 100 K.", "numerical_tests": "In tests on three to fourteen oxide cells each, other k-points, a higher cutoff or HSE06 moved the value at 300 K by under 2%. Twice the atoms moved Al₂O₃'s by 2%, and SiO₂'s by −1 ± 8%. VASP's force constants, with our own sum, agreed within 3% in two cells.", "cautions": ["Some of these results are doubtful; see the notes after them."], "at_300_k_w_per_m_k": 0.802, "its_standard_error_over_the_cells": 0.01, "by_cell_at_300_k_w_per_m_k": {"1": 0.806, "2": 0.774, "3": 0.761, "4": 0.808, "5": 0.825, "6": 0.84}, "thermal_diffusivity_at_300_k_mm2_per_s": 0.311, "by_temperature_w_per_m_k": {"100 K": 0.453, "150 K": 0.593, "200 K": 0.69, "250 K": 0.757, "300 K": 0.802, "400 K": 0.858, "500 K": 0.887, "600 K": 0.905}, "notes_on_the_results": {"cautions": ["In cells 1 and 3, some interpolated modes away from Γ are imaginary, and are left out."]}}, "minimum_thermal_conductivity": {"method": "Cahill and Pohl's formula, for comparison, with the speeds of sound from Voigt's averages of VASP's r²SCAN+rVV10 elastic constants. For those a learned potential proposed how the ions follow a strain.", "known_error": "For about 75 oxides and nitrides, the value at 300 K was a median 1.0 times the measured one, and 0.7 to 1.6 for eight in ten. Such cells' Young's moduli average about a fifth under the measured ones, so the speeds are probably a tenth low.", "longitudinal_and_transverse_speeds_km_per_s": [4.96, 2.51], "at_300_k_w_per_m_k": 0.92, "at_high_temperature_w_per_m_k": 1.0}, "thermodynamics": {"method": "Our harmonic sums over the same r²SCAN+rVV10 modes of our DFT code, at constant volume.", "known_error": "They weren't checked against measurements. They leave out anharmonicity, expansion, the glass transition and the configurational entropy.", "heat_capacity_j_per_g_k": {"100 K": 0.181, "150 K": 0.262, "200 K": 0.323, "250 K": 0.368, "300 K": 0.401, "400 K": 0.441, "500 K": 0.463, "600 K": 0.476}, "vibrational_entropy_at_300_k_j_per_k_and_mole_of_atoms": 21.9, "zero_point_energy_mev_per_atom": 62.2}, "vibrations": {"method": "Our sums over the same harmonic r²SCAN+rVV10 modes and Allen–Feldman diffusivities of our DFT code, with the cells pooled. A participation ratio is 1 where all atoms share a mode's energy equally.", "known_error": "They weren't checked against measurements. In four cells of various glasses, VASP's wavenumbers agreed within about 5 cm⁻¹ (root mean square). So small a cell describes the lowest band poorly, and overstates a localised mode's participation ratio.", "columns": ["per cent of the modes", "their mean diffusivity in mm²/s", "per cent of the conductivity at 300 K", "their mean participation ratio at Γ", "per cent of the infrared intensity at Γ, by the Born charges of every cell"], "by_wavenumber_per_cm": {"0 to 50": [2.0, 0.807, 6.6, 0.17, 0.2], "50 to 100": [9.3, 0.453, 17.1, 0.29, 1.4], "100 to 150": [12.1, 0.396, 19.1, 0.32, 2.8], "150 to 200": [10.1, 0.375, 14.7, 0.37, 4.5], "200 to 250": [8.9, 0.291, 9.7, 0.38, 5.7], "250 to 300": [7.0, 0.206, 5.2, 0.35, 7.7], "300 to 350": [6.5, 0.201, 4.4, 0.29, 10.9], "350 to 400": [6.1, 0.221, 4.3, 0.25, 12.8], "400 to 450": [6.3, 0.248, 4.6, 0.26, 16.8], "450 to 500": [6.7, 0.262, 4.7, 0.27, 12.4], "500 to 550": [6.3, 0.243, 3.8, 0.26, 8.1], "550 to 600": [6.2, 0.215, 3.0, 0.22, 6.7], "600 to 650": [5.0, 0.175, 1.8, 0.18, 3.6], "650 to 700": [4.2, 0.119, 0.9, 0.12, 3.6], "700 to 750": [2.6, 0.067, 0.3, 0.06, 2.2], "750 to 800": [0.5, 0.021, 0.0, 0.03, 0.4], "800 to 850": [0.1, 0.004, 0.0, 0.03, 0.1]}}, "dielectric_response": {"method": "Perturbation theory in r²SCAN+rVV10 by our DFT code, on a shifted 2×2×2 mesh, with the ions' part from the harmonic modes at Γ. One soft mode can dominate that part in a cell, so these are medians over every cell.", "known_error": "These weren't themselves checked against measurements. In 356 oxide cells both constants were a median 2% above those of a method in VASP, whose static constant erred by about 25% against measured oxides. That one was 1.6 to 1.8 times too high for five of nine films with much La or Zr, and only 0.4 to 0.6 of the four highest measured constants, those of Nb₂O₅, SrTa₂O₆, LaLuO₃ and a bismuth borate.", "electronic_dielectric_constant": 4.38, "static_dielectric_constant": 16.6, "mean_born_charges_e": {"In": 3.31, "O": -2.1, "Sn": 3.98, "Zn": 2.19}}, "run_times": ["r²SCAN+rVV10 relaxation, perturbation theory with a field and Allen–Feldman sums in our DFT code, 6 runs (99 to 104 atoms): 642 to 1,281 s each on 16 vCPUs (AMD EPYC)."]}